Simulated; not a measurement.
{"series": "Ions by the loss of SiH3 from M(SiH3)4, in the gas", "what_changes": "the central atom, M", "about": "These values are gathered from the members' own records, and the series may have further members that aren't given here. A pair of members is compared in the methods that have both. The methods disagree on it if two put it in opposite orders, each by more than any stated margin, and it's otherwise too close to tell if one is within that margin. Signs are counted likewise. A percentage is null where the mean size is within the margin. Agreement between methods doesn't show that they're right.", "quantities": [{"quantity": "the threshold at 0 K of dissociative attachment, with the electron on what is lost, in eV", "methods_and_checks": ["A threshold is the least energy that an electron has to bring for the parts at rest, with no barrier or resonance calculated, and a negative one means that the step gives out energy. Single points in PySCF, in a triple-zeta basis with diffuse functions (quadruple zeta for CCSD(T)), on ωB97X-D3(BJ) structures, with a shared spin–orbit shift and, unless the value is vertical, zero-point energy. A member may never have been made. Each ion has the lowest form that any start reached. Other isomers weren't searched for, and may lie lower. Thresholds of attachment aren't checked against measurements."], "members": [{"member": "e⁻ + Ti(SiH3)4 → Ti(SiH3)3 + SiH3⁻", "note": "ωB97M-V is 0.38 eV from CCSD(T) for this value, so the main value is unsure.", "ωB97M-V": 0.12, "PBE0-D3(BJ)": 0.33, "r²SCAN-D4": 0.5, "B2GP-PLYP-D3(BJ)": 0.71, "CCSD(T)": 0.5}, {"member": "e⁻ + Zr(SiH3)4 → Zr(SiH3)3 + SiH3⁻", "ωB97M-V": 0.84, "PBE0-D3(BJ)": 0.96, "r²SCAN-D4": 0.93, "B2GP-PLYP-D3(BJ)": 1.14, "CCSD(T)": 1.0}, {"member": "e⁻ + Hf(SiH3)4 → Hf(SiH3)3 + SiH3⁻", "ωB97M-V": 1.16, "PBE0-D3(BJ)": 1.24, "r²SCAN-D4": 1.21, "B2GP-PLYP-D3(BJ)": 1.34, "CCSD(T)": 1.25}, {"member": "e⁻ + Si5H12 → Si(SiH3)3 + SiH3⁻", "ωB97M-V": 1.71, "PBE0-D3(BJ)": 1.74, "r²SCAN-D4": 1.63, "B2GP-PLYP-D3(BJ)": 1.86, "CCSD(T)": 1.75}, {"member": "e⁻ + Ge(SiH3)4 → Ge(SiH3)3 + SiH3⁻", "ωB97M-V": 1.54, "PBE0-D3(BJ)": 1.61, "r²SCAN-D4": 1.52, "B2GP-PLYP-D3(BJ)": 1.76, "CCSD(T)": 1.62}, {"member": "e⁻ + Sn(SiH3)4 → Sn(SiH3)3 + SiH3⁻", "ωB97M-V": 1.31, "PBE0-D3(BJ)": 1.37, "r²SCAN-D4": 1.26, "B2GP-PLYP-D3(BJ)": 1.51, "CCSD(T)": 1.37}], "agreement": {"margin": 0.05, "all methods": {"on_each_member's_sign": {"agree": 6, "disagree": 0}, "on_each_pair's_order": {"agree": 14, "disagree": 0, "too_close_to_tell": 1}}, "PBE0-D3(BJ) against ωB97M-V": {"on_each_member's_sign": {"agree": 6, "disagree": 0}, "on_each_pair's_order": {"agree": 15, "disagree": 0}, "mean_difference": 0.095, "mean_absolute_difference_as_percent_of_the_mean_size": 8.5, "mean_absolute_difference_in_changes_between_members_as_percent_of_their_mean_size": 10.7}, "r²SCAN-D4 against ωB97M-V": {"on_each_member's_sign": {"agree": 6, "disagree": 0}, "on_each_pair's_order": {"agree": 14, "disagree": 0, "too_close_to_tell": 1}, "mean_difference": 0.0617, "mean_absolute_difference_as_percent_of_the_mean_size": 10.0, "mean_absolute_difference_in_changes_between_members_as_percent_of_their_mean_size": 27.4}, "B2GP-PLYP-D3(BJ) against ωB97M-V": {"on_each_member's_sign": {"agree": 6, "disagree": 0}, "on_each_pair's_order": {"agree": 15, "disagree": 0}, "mean_difference": 0.273, "mean_absolute_difference_as_percent_of_the_mean_size": 24.6, "mean_absolute_difference_in_changes_between_members_as_percent_of_their_mean_size": 25.3}, "CCSD(T) against ωB97M-V": {"on_each_member's_sign": {"agree": 6, "disagree": 0}, "on_each_pair's_order": {"agree": 15, "disagree": 0}, "mean_difference": 0.135, "mean_absolute_difference_as_percent_of_the_mean_size": 12.1, "mean_absolute_difference_in_changes_between_members_as_percent_of_their_mean_size": 19.7}}}, {"quantity": "the threshold at 0 K of dissociative ionisation, in eV", "methods_and_checks": ["A threshold is the least energy that an electron has to bring for the parts at rest, with no barrier or resonance calculated, and a negative one means that the step gives out energy. Single points in PySCF, in a triple-zeta basis with diffuse functions (quadruple zeta for CCSD(T)), on ωB97X-D3(BJ) structures, with a shared spin–orbit shift and, unless the value is vertical, zero-point energy. A member may never have been made. Each ion has the lowest form that any start reached. Other isomers weren't searched for, and may lie lower. The check that follows covers only the members that are marked as within it. On 16 measured thresholds of dissociative ionisation (of halomethanes, three hydrides and three carbonyls), ωB97M-V is off by a mean of 0.25 eV (2.1%), which passes the limit of 3% that was set beforehand, as do its trends."], "members": [{"member": "e⁻ + Ti(SiH3)4 → Ti(SiH3)3⁺ (rearranged) + SiH3 + 2 e⁻", "note": "Ti(SiH3)3⁺ has 3 new Ti–H contacts at a bonding distance (1.93, 1.94 Å) and 1 new Si–Si contact at a bonding distance (2.32 Å). So this value isn't comparable with an intact ion's. ωB97M-V is 0.48 eV from CCSD(T) for this value, so the main value is unsure.", "ωB97M-V": 7.1, "PBE0-D3(BJ)": 7.11, "r²SCAN-D4": 7.36, "B2GP-PLYP-D3(BJ)": 7.56, "CCSD(T)": 7.58}, {"member": "e⁻ + Zr(SiH3)4 → Zr(SiH3)3⁺ (rearranged) + SiH3 + 2 e⁻", "note": "Zr(SiH3)3⁺ has 3 new Zr–H contacts at a bonding distance (2.05 Å). So this value isn't comparable with an intact ion's.", "ωB97M-V": 7.95, "PBE0-D3(BJ)": 7.91, "r²SCAN-D4": 8.0, "B2GP-PLYP-D3(BJ)": 7.94, "CCSD(T)": 8.08}, {"member": "e⁻ + Hf(SiH3)4 → Hf(SiH3)3⁺ (rearranged) + SiH3 + 2 e⁻", "note": "Hf(SiH3)3⁺ has 1 new Hf–H contact at a bonding distance (2.06 Å). So this value isn't comparable with an intact ion's.", "ωB97M-V": 9.21, "PBE0-D3(BJ)": 9.15, "r²SCAN-D4": 9.08, "B2GP-PLYP-D3(BJ)": 9.2, "CCSD(T)": 9.28}, {"member": "e⁻ + Si5H12 → Si(SiH3)3⁺ + SiH3 + 2 e⁻", "ωB97M-V": 10.29, "PBE0-D3(BJ)": 10.36, "r²SCAN-D4": 10.3, "B2GP-PLYP-D3(BJ)": 10.28, "CCSD(T)": 10.38}, {"member": "e⁻ + Ge(SiH3)4 → Ge(SiH3)3⁺ + SiH3 + 2 e⁻", "ωB97M-V": 10.01, "PBE0-D3(BJ)": 10.02, "r²SCAN-D4": 10.01, "B2GP-PLYP-D3(BJ)": 10.03, "CCSD(T)": 10.12}, {"member": "e⁻ + Sn(SiH3)4 → Sn(SiH3)3⁺ + SiH3 + 2 e⁻", "ωB97M-V": 9.52, "PBE0-D3(BJ)": 9.48, "r²SCAN-D4": 9.43, "B2GP-PLYP-D3(BJ)": 9.49, "CCSD(T)": 9.56}], "agreement": {"margin": 0.05, "all methods": {"on_each_member's_sign": {"agree": 6, "disagree": 0}, "on_each_pair's_order": {"agree": 15, "disagree": 0}}, "PBE0-D3(BJ) against ωB97M-V": {"on_each_member's_sign": {"agree": 6, "disagree": 0}, "on_each_pair's_order": {"agree": 15, "disagree": 0}, "mean_difference": -0.00833, "mean_absolute_difference_as_percent_of_the_mean_size": 0.4, "mean_absolute_difference_in_changes_between_members_as_percent_of_their_mean_size": 3.8}, "r²SCAN-D4 against ωB97M-V": {"on_each_member's_sign": {"agree": 6, "disagree": 0}, "on_each_pair's_order": {"agree": 15, "disagree": 0}, "mean_difference": 0.0167, "mean_absolute_difference_as_percent_of_the_mean_size": 1.0, "mean_absolute_difference_in_changes_between_members_as_percent_of_their_mean_size": 10.6}, "B2GP-PLYP-D3(BJ) against ωB97M-V": {"on_each_member's_sign": {"agree": 6, "disagree": 0}, "on_each_pair's_order": {"agree": 15, "disagree": 0}, "mean_difference": 0.07, "mean_absolute_difference_as_percent_of_the_mean_size": 1.0, "mean_absolute_difference_in_changes_between_members_as_percent_of_their_mean_size": 11.3}, "CCSD(T) against ωB97M-V": {"on_each_member's_sign": {"agree": 6, "disagree": 0}, "on_each_pair's_order": {"agree": 15, "disagree": 0}, "mean_difference": 0.153, "mean_absolute_difference_as_percent_of_the_mean_size": 1.7, "mean_absolute_difference_in_changes_between_members_as_percent_of_their_mean_size": 10.7}}}, {"quantity": "the threshold at 0 K of dissociative attachment, with the electron on what remains, in eV", "methods_and_checks": ["A threshold is the least energy that an electron has to bring for the parts at rest, with no barrier or resonance calculated, and a negative one means that the step gives out energy. Single points in PySCF, in a triple-zeta basis with diffuse functions (quadruple zeta for CCSD(T)), on ωB97X-D3(BJ) structures, with a shared spin–orbit shift and, unless the value is vertical, zero-point energy. A member may never have been made. Each ion has the lowest form that any start reached. Other isomers weren't searched for, and may lie lower. Thresholds of attachment aren't checked against measurements."], "members": [{"member": "e⁻ + Ti(SiH3)4 → Ti(SiH3)3⁻ + SiH3", "note": "ωB97M-V is 0.48 eV from CCSD(T) for this value, so the main value is unsure. CCSD(T) is unsure, since its triples move it by 0.68 eV for this value.", "ωB97M-V": -1.21, "PBE0-D3(BJ)": -0.98, "r²SCAN-D4": -0.72, "B2GP-PLYP-D3(BJ)": -0.58, "CCSD(T)": -0.73}, {"member": "e⁻ + Zr(SiH3)4 → Zr(SiH3)3⁻ + SiH3", "ωB97M-V": 0.19, "PBE0-D3(BJ)": 0.23, "r²SCAN-D4": 0.16, "B2GP-PLYP-D3(BJ)": 0.49, "CCSD(T)": 0.35}, {"member": "e⁻ + Hf(SiH3)4 → Hf(SiH3)3⁻ + SiH3", "note": "The methods disagree on the spin of Hf(SiH3)3⁻: the triplet is lower in PBE0-D3(BJ) and r²SCAN-D4, by up to 0.09 eV. The relaxed Hf(SiH3)3⁻ is taken as the singlet in every method. In ωB97M-V, Hf(SiH3)3⁻ is a mixture of spins (⟨S²⟩ is 0.43, against 0.00 for a pure singlet), and no energy is corrected for that.", "ωB97M-V": 0.83, "PBE0-D3(BJ)": 0.86, "r²SCAN-D4": 0.78, "B2GP-PLYP-D3(BJ)": 1.0, "CCSD(T)": 0.89}, {"member": "e⁻ + Si5H12 → Si(SiH3)3⁻ + SiH3", "ωB97M-V": 0.62, "PBE0-D3(BJ)": 0.66, "r²SCAN-D4": 0.53, "B2GP-PLYP-D3(BJ)": 0.74, "CCSD(T)": 0.67}, {"member": "e⁻ + Ge(SiH3)4 → Ge(SiH3)3⁻ + SiH3", "ωB97M-V": 0.43, "PBE0-D3(BJ)": 0.43, "r²SCAN-D4": 0.3, "B2GP-PLYP-D3(BJ)": 0.55, "CCSD(T)": 0.46}, {"member": "e⁻ + Sn(SiH3)4 → Sn(SiH3)3⁻ + SiH3", "ωB97M-V": 0.17, "PBE0-D3(BJ)": 0.13, "r²SCAN-D4": -0.02, "B2GP-PLYP-D3(BJ)": 0.21, "CCSD(T)": 0.13}], "agreement": {"margin": 0.05, "all methods": {"on_each_member's_sign": {"agree": 5, "disagree": 0, "too_close_to_tell": 1}, "on_each_pair's_order": {"agree": 14, "disagree": 0, "too_close_to_tell": 1}}, "PBE0-D3(BJ) against ωB97M-V": {"on_each_member's_sign": {"agree": 6, "disagree": 0}, "on_each_pair's_order": {"agree": 14, "disagree": 0, "too_close_to_tell": 1}, "mean_difference": 0.05, "mean_absolute_difference_as_percent_of_the_mean_size": 11.0, "mean_absolute_difference_in_changes_between_members_as_percent_of_their_mean_size": 12.6}, "r²SCAN-D4 against ωB97M-V": {"on_each_member's_sign": {"agree": 5, "disagree": 0, "too_close_to_tell": 1}, "on_each_pair's_order": {"agree": 14, "disagree": 0, "too_close_to_tell": 1}, "mean_difference": 0.0, "mean_absolute_difference_as_percent_of_the_mean_size": 28.4, "mean_absolute_difference_in_changes_between_members_as_percent_of_their_mean_size": 31.7}, "B2GP-PLYP-D3(BJ) against ωB97M-V": {"on_each_member's_sign": {"agree": 6, "disagree": 0}, "on_each_pair's_order": {"agree": 14, "disagree": 0, "too_close_to_tell": 1}, "mean_difference": 0.23, "mean_absolute_difference_as_percent_of_the_mean_size": 40.0, "mean_absolute_difference_in_changes_between_members_as_percent_of_their_mean_size": 30.0}, "CCSD(T) against ωB97M-V": {"on_each_member's_sign": {"agree": 6, "disagree": 0}, "on_each_pair's_order": {"agree": 14, "disagree": 0, "too_close_to_tell": 1}, "mean_difference": 0.123, "mean_absolute_difference_as_percent_of_the_mean_size": 23.8, "mean_absolute_difference_in_changes_between_members_as_percent_of_their_mean_size": 25.4}}}]}